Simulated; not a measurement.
{"formula": "ZrTe0.481S1.519", "space_group": "P-3m1", "property": "random alloy", "of": {"alloy": "Zr(Te1-xSx)2", "x": 0.759}, "method": {"name": "r²SCAN+rVV10 on a special quasirandom cell of 81 atoms, at 0 K and without the entropy of mixing; the gap is HSE06's without spin–orbit coupling, self-consistent on one k-point, plus what a dense mesh adds in the end members, and with degenerate band edges averaged", "program": "The DFT code, and icet 4.0 for the arrangement"}, "notes": ["Those differ slightly, which adds to the error of any difference between the runs, and can by itself fail a check.", "A point with no name holds a band edge of an end member, and in the alloy may lie on a valley's slope.", "The distances are means over each shared site's 3 nearest atoms.", "Our list of phases has no other structure of this formula, so none was compared.", "Coordinates of k are in the reciprocal axes of the conventional cell."], "values": {"band_gap_eV": 0.93, "band_gap_with_spin_orbit_eV": 0.8, "gap_type": "indirect", "valence_top_at": "Γ", "conduction_bottom_at": "L", "least_direct_gap_at_the_points_calculated_eV": 1.63, "gaps_to_the_conduction_edge_at_other_points_eV": {"near k = (0, 0.35, 0.33)": 1.04}, "bowing_at_this_x_eV": null, "end_members_gaps_in_this_structure_eV": {"ZrS2": 1.67}, "mixing_energy_meV_per_atom": 18.0, "interaction_parameter_eV_per_shared_site": 0.148, "formation_energy_eV_per_atom": -1.6, "density_g_per_cm3": 4.36, "volume_Å3_per_atom": 25.55, "volume_above_vegards_law_percent": 3.7, "mean_nearest_neighbour_distances_Å": {"Zr–Te": 2.9, "Zr–S": 2.57}}, "structure": {"cell": {"a": 3.747, "c": 6.304}, "sites": [["Zr", "1a", 0, 0, 0], [{"Te": 0.241, "S": 0.759}, "2d", "1/3", "2/3", 0.241]], "relaxed_in": "r²SCAN+rVV10", "starting_structure": "one between the relaxed ZrTe2 and ZrS2, both begun in the structure of ZrTe2, which is a calculated one from the Materials Project"}, "ground_state": {"method": "r²SCAN+rVV10", "program": "dft", "energy_above_hull_meV_per_atom": 18}, "notes_on_the_results": {"notes": ["The gap with spin–orbit coupling is HSE06's, less the 0.13 eV that the coupling takes from r²SCAN+rVV10's gap in this cell.", "The bowing has no value, since ZrTe2 has no gap in this structure.", "The structure is the supercell's average, in ZrTe2's symmetry, and the atoms lie up to 0.43 Å from its sites. A learned potential took the relaxation's first steps, and DFT finished it.", "The formation energy is relative to ω-Zr (lower in r²SCAN+rVV10 than its usual form), orthorhombic S₈ and trigonal Te."], "on_the_method": {"known_error": "In our tests on 27 semiconductors to which it gave under 1 eV, HSE06 missed the measured gap by 0.2 eV on average."}}, "run_times": {"this_property": ["r²SCAN+rVV10 single point, 8 runs (3 atoms): from 5 s (144 k-points, spin-polarised) to 9 s (196 k-points, spin-polarised) on 4 vCPUs, summing to 53 s.", "r²SCAN+rVV10 relaxation, 5 runs (3 atoms): from 7 s (144 k-points, 6 steps) to 19 s (450 k-points, 7 steps) on 4 vCPUs, summing to 53 s.", "r²SCAN+rVV10 relaxation, 2 runs: 9 s (3 atoms, 2,890 k-points, 6 steps) and 2.6 min (81 atoms, 2×2×2 k-mesh, 7 steps) on 16 vCPUs (AMD EPYC).", "r²SCAN+rVV10 single point with band energies, 6 runs (3 atoms): from 3 s (27 k-points, bands at 5 k-points) to 11 s (576 k-points, bands at 943 k-points) on 4 vCPUs, summing to 45 s.", "r²SCAN+rVV10 single point with band energies (81 atoms, 1 k-point, bands at 13 k-points): 5.0 min on 16 vCPUs (Intel Xeon).", "r²SCAN+rVV10 single point with density of states (3 atoms, 1,944 k-points): 8 s on 4 vCPUs (AMD EPYC 9R45).", "r²SCAN+rVV10+SOC single point with density of states (3 atoms, 1,944 k-points): 8 s on 16 vCPUs (AMD EPYC).", "r²SCAN+rVV10+SOC single point with band energies, 2 runs (3 atoms): 4 s (27 k-points, bands at 5 k-points) and 45 s (1,944 k-points, bands at 9 k-points) on 4 vCPUs (Intel Xeon).", "r²SCAN+rVV10+SOC single point with band energies (81 atoms, 1 k-point, bands at 2 k-points): 72 s on 16 vCPUs (AMD EPYC).", "The learned potential PET-MAD, first guess at the structure, which DFT may not use (3 atoms): 9 s on 4 vCPUs (Intel Xeon).", "The learned potential PET-MAD, relaxations of the shaken end members, with the choice of their supercell (81 atoms): 25 s on 4 vCPUs (Intel Xeon).", "HSE06 single point with band energies (3 atoms, 196 k-points, bands at 5 k-points): 40 s on 16 vCPUs (Intel Xeon).", "HSE06 single point with band energies, 2 runs (3 atoms, bands at 5 k-points): 10 s (288 k-points) and 10 s (27 k-points) on 16 vCPUs (Intel Xeon).", "icet and the learned potential PET-MAD, search for a special quasirandom structure, and its relaxation to start DFT from (81 atoms): 34 s on 4 vCPUs (Intel Xeon).", "HSE06 single point with unfolded bands, 2 runs (81 atoms, 1 k-point): 26 min (bands at 3 k-points) and 32 min (bands at 1 k-point) on 16 vCPUs.", "Together these used 18 vCPU-hours.", "Of these, the runs added for a random alloy's supercell (methods run: r²SCAN+rVV10, a learned potential, HSE06, r²SCAN+rVV10+SOC) used 18 vCPU-hours.", "A calculation may also rest on runs that weren't added for it.", "Its runs, timed or not, include those on its pure end members."]}}